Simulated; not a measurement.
{"formula": "Na5Tb4Si4O16F", "space_group": "I-4", "property": "pair of antisites", "of": {"defect": "Na and Tb on each other's sites", "charge": 0}, "method": {"name": "r²SCAN supercell, relaxed in a fixed cell", "program": "our DFT code", "known_error": "It wasn't checked against measurement; in our tests larger cells changed it by up to 0.52 eV, and may change it by more where the two atoms aren't neighbours or leave their sites."}, "notes": ["Two nearby atoms of unlike elements, from among Na, Si and Tb, were exchanged in a supercell of 90 atoms that repeats every 11.5 Å, and all atoms were relaxed in the fixed cell.", "Only the neutral defect was calculated, though in a crystal with a gap a charged one may cost less.", "An element's sites are numbered in the order in which the structure lists them.", "The remaining notes are on the crystal's structure and ground state.", "Tb is calculated as trivalent, with its 4f electrons held in the core, so their moment and levels are left out. Its PAW file is pslibrary's, regenerated with an added f projector that was set by agreement with VASP.", "Tb's filled 4f level can really lie above the anions' bands, and narrow the gap greatly.", "The gap in r²SCAN is usually too narrow, unless a real 4f level lies inside it."], "values": {"energy_to_exchange_two_nearby_atoms_eV": 1.4}, "structure": {"cell": {"a": 11.59, "c": 5.411}, "sites": [["Na", "2a", 0, 0, 0], ["Na", "8g", 0.0891, 0.3945, 0.4889], ["Tb", "8g", 0.1157, 0.8177, 0.4761], ["Si", "8g", 0.1036, 0.2471, 0.9891], ["O", "8g", 0.0339, 0.208, 0.7416], ["O", "8g", 0.0486, 0.1853, 0.2313], ["O", "8g", 0.1092, 0.3869, 0.0191], ["O", "8g", 0.2032, 0.7644, 0.0657], ["F", "2b", 0, 0, 0.5]], "relaxed_in": "r²SCAN", "starting_structure": "a calculated one from the Materials Project"}, "ground_state": {"method": "r²SCAN", "program": "our DFT code", "energy_above_hull_meV_per_atom": 0, "magnetic_order_without_4f_moments": "none"}, "notes_on_the_results": {"notes": ["The cheapest pair is Na2–Tb (3.41 Å), whose exchange takes 1.40 eV.", "The mean distance to the atoms that were nearest to each site goes from 2.44 to 2.33 Å with Tb on Na2's site (4 O, which end at 2.21 to 2.42 Å) and from 2.39 to 2.49 Å with Na on Tb's site (7 O and 1 F, which end at 2.23 to 2.71 Å). The distances that shorten by 0.4 Å or more, to under 3.6 Å, are 1 O–O from 3.59 to 3.19 Å and 1 O–O from 3.89 to 3.37 Å.", "The crystal's gap in r²SCAN is 5.62 eV, and the swap leaves no level deep in it, and no free electrons or holes. Its filled levels lie up to about 0.2 eV above the valence band.", "A learned potential (PET-OMat) gave DFT its first guesses, and found no other low minimum by pushing the atoms around this pair, leaving aside any in which it goes back. Also relaxed: Na2–Tb (3.66 Å), 0.23 eV higher; Na1–Tb (3.59 Å), 0.28 eV higher; Na1–Tb (3.78 Å), 0.36 eV higher. Further pairs were relaxed only with that potential, which puts Si–Tb (2.95 Å), Si–Tb (3.08 Å), Si–Tb (3.39 Å) and 3 more higher, though it can misrank them."]}, "run_times": {"this_property": ["The learned potential PET-OMat, relaxations of a supercell with an antisite pair (90 atoms, 10 defect positions): 2.5 min on 16 vCPUs (Intel Xeon).", "Our DFT code, r²SCAN relaxation in a fixed cell, 5 runs (90 atoms, 2×2×2 k-mesh): from 23 s to 34 s (both of those: 5 steps) on 16 vCPUs, summing to 2.6 min.", "Our DFT code, r²SCAN single point, 9 runs (90 atoms): from 25 s to 67 s (both of those: 2×2×2 k-mesh, spin-polarised) on 16 vCPUs, summing to 5.6 min.", "Our DFT code, r²SCAN single point, 2 runs (30 atoms): 18 s (24 k-points) and 25 s (48 k-points) on 4 vCPUs (Intel Xeon).", "Together these used 2.9 vCPU-hours.", "Its runs, timed or not, include those on the perfect crystal."]}}